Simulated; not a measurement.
{"formula": "ZnWO4", "space_group": "C2/c", "property": "vacancy", "of": {"defect": "Zn vacancy", "charge": 0}, "method": {"name": "r²SCAN+rVV10 supercell, relaxed in a fixed cell", "program": "dft", "known_error": "In 25 pure metals the vacancy's energy was 0.3 eV from the measured one on average and up to 1.1 eV off, and five vacancies other than O's in compounds with a gap were 0.2 to 1.1 eV too low; no alloy or metallic compound was checked, and of magnetic compounds only two oxides, whose O vacancies were 0.3 and 0.9 eV too high."}, "notes": ["It is in a supercell of 84 atoms that repeats every 10.0 Å.", "In the compound the chemical potential of Zn is at most its element's, and wherever it is lower, the vacancy costs less by as much.", "Only the neutral defect was calculated, though in a crystal with a gap a charged one may cost less.", "The values leave out spin–orbit coupling.", "The remaining notes are on the crystal's structure and ground state.", "In a wide-gap oxide of Ti, V, Nb, Ta, Mo or W, the gap in r²SCAN+rVV10 is typically 0 to 15% below the measured edge of absorption, by our tests."], "caution": "Some of these results are doubtful; see the notes after them.", "values": {"formation_energy_with_its_atom_put_in_its_element_eV": 6.81, "element_as": "hcp Zn (space group P6_3/mmc)", "change_of_net_moment_muB": 0.0}, "structure": {"cell": {"a": 6.424, "b": 12.383, "c": 4.757, "beta": 131.7}, "sites": [["Zn", "4e", 0, 0.119, 0.25], ["W", "4e", 0, 0.5914, 0.25], ["O", "8f", 0.2251, 0.4551, 0.2557], ["O", "8f", 0.2282, 0.3222, 0.7672]], "relaxed_in": "r²SCAN+rVV10", "starting_structure": "a calculated one from the Alexandria database"}, "ground_state": {"method": "r²SCAN+rVV10", "program": "dft", "energy_above_hull_meV_per_atom": 67, "magnetic_order": "none"}, "notes_on_the_results": {"notes": ["With no atom moved, it would take 7.67 eV in a run without spin, and perhaps far less with spin.", "Relaxing moves the nearest atoms: 4 O by between 0.25 Å inwards and 0.17 Å outwards. That counts only the distance from the site, and the whole move is up to 0.95 Å. The distances that shorten by 0.4 Å or more, to under 3.6 Å, are 1 O–Zn from 3.12 to 2.01 Å, 1 O–O from 2.93 to 1.44 Å, 1 W–Zn from 4.30 to 3.44 Å, 1 O–W from 3.53 to 2.89 Å, 1 O–W from 3.81 to 3.14 Å, 1 O–W from 4.16 to 3.22 Å and 5 more, which may include new bonds. One further Zn atom moves by 0.9 Å.", "The crystal's gap in r²SCAN+rVV10 is 3.52 eV, and the vacancy leaves 2.0 empty states in it, about 3.0 eV above the valence band. Its filled levels lie up to about 0.1 eV above the valence band.", "A learned potential (PET-OMat) gave DFT its first guess, and found no other low minimum by pushing the atoms around this vacancy. Four further starting structures for DFT had a new bond between two of the vacancy's anions. One of those gave the lowest form. Also relaxed: the same site from its first guess, 0.08 eV higher (its largest move is O's 0.19 Å); the same site from a starting structure with bonded anions, 0.10 eV higher (its largest move is O's 1.03 Å and its shortest new contact is O–O at 1.43 Å); the same site from a starting structure with bonded anions, 2.45 eV higher (its largest move is O's 1.09 Å, its shortest new contact is O–O at 1.47 Å and its highest filled level lies about 1.3 eV above the valence band); the same site from a starting structure with bonded anions, 3.42 eV higher.", "The remaining notes are on the crystal's structure and ground state.", "The crystal lies 67 meV per atom above another structure of this formula, a measured one (COD 1520641) in space group P2/c."]}, "run_times": {"this_property": ["The learned potential PET-OMat, relaxations of a supercell with a vacancy (83 atoms, 1 defect position): 2.6 min on 16 vCPUs (AMD EPYC).", "r²SCAN+rVV10 relaxation in a fixed cell, 7 runs (9 k-points): from 41 s (84 atoms, 8 steps) to 1.9 min (83 atoms, 10 steps) on 16 vCPUs, summing to 8.6 min.", "r²SCAN+rVV10 single point, 15 runs (83 atoms): from 23 s (9 k-points) to 86 s (9 k-points, spin-polarised) on 16 vCPUs (Intel Xeon), summing to 15 min.", "r²SCAN+rVV10 single point, 2 runs (12 atoms): 13 s (63 k-points) and 23 s (126 k-points) on 4 vCPUs (Intel Xeon).", "Together these used 7.0 vCPU-hours.", "Its runs, timed or not, include those on the perfect crystal, but not any shared ones behind its element's energy."]}}